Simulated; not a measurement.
{"formula": "Ba2PdAu3Sn4", "space_group": "P-4m2", "property": "Mössbauer parameters", "of": {"nucleus": "197Au"}, "method": {"name": "r²SCAN", "program": "dft", "known_error": "Those of linear gold(I) were 11 to 38% too small, and those of square-planar gold(III) up to 1.9 mm/s off, most of all where the measured one is near zero."}, "notes": ["Spin–orbit coupling is left out, which can move the gradients at and beside Au and Sn. In our tests it moved some heavy elements' by next to nothing, and Bi's in Bi₂Se₃ by over half.", "The line was fitted to shifts from −1.47 to +2.45 mm/s, so one outside that range may be further off."], "caution": "Some of these results are doubtful; see the notes after them.", "values": {"sites": {"Au1": {"isomer_shift_mm_per_s": null, "quadrupole_splitting_mm_per_s": 0.35, "Vzz_1e21_V_per_m2": 3.27, "asymmetry": 0, "Vzz_axis": "along c"}, "Au2": {"isomer_shift_mm_per_s": null, "quadrupole_splitting_mm_per_s": -0.17}}}, "structure": {"cell": {"a": 4.817, "c": 11.149}, "sites": [["Ba", "2g", 0, 0.5, 0.2435], ["Pd", "1a", 0, 0, 0], ["Au", "1b", 0.5, 0.5, 0], ["Au", "2g", 0, 0.5, 0.6342], ["Sn", "1c", 0.5, 0.5, 0.5], ["Sn", "1d", 0, 0, 0.5], ["Sn", "2g", 0, 0.5, 0.8833]], "relaxed_in": "r²SCAN", "starting_structure": "a calculated one from the Alexandria database"}, "ground_state": {"method": "r²SCAN", "program": "dft", "energy_above_hull_meV_per_atom": 5, "magnetic_order": "none"}, "notes_on_the_results": {"notes": ["The parameters are for atoms at rest. Velocities are for the γ ray of 77.3 keV. The splitting has the sign of eQVzz, for the ground level's tabulated quadrupole moment Q of +547 mb (Stone, IAEA, INDC(NDS)-0833, 2021). A site's number counts its element's sites in the structure's order.", "At Au1 the isomer shift comes out as +3.12 mm/s.", "At Au1, a coarser mesh of k-points changes the quadrupole splitting by 0.03 mm/s.", "At Au2 the isomer shift comes out as +3.41 mm/s.", "At Au2, a coarser mesh of k-points changes the quadrupole splitting by 0.06 mm/s.", "So its gradient, in 10²¹ V/m², isn't given as a value: Vzz = −1.58 along c (towards a neighbouring Sn) and η = 0.18.", "By Löwdin's projections in the DFT code, Au1's d orbitals hold 9.63 electrons, and dxy + dx²−y² − (dxz + dyz)/2 − dz² is −0.01, with z along the axis of Vzz; Au2's d orbitals hold 9.62 electrons, and dxy + dx²−y² − (dxz + dyz)/2 − dz² is −0.01, with z along the axis of Vzz. These counts move charge from anions to cations, so they compare only between sites with like neighbours, and to about 0.03 electron. A positive imbalance makes Vzz more positive, but uneven p orbitals, which aren't counted, often outweigh it.", "The isomer shift is against a source in Pt, from the density at the nucleus by a straight line that is fitted to the measured shifts of 12 sites. It misses those by nearly a fifth of their range, so the shift isn't given as a value."]}, "run_times": {"this_property": ["r²SCAN single point with electric field gradients (10 atoms, 1,440 k-points): 94 s on 4 vCPUs (Intel Xeon).", "r²SCAN single point with electric field gradients on a coarser k-mesh as a check (10 atoms, 726 k-points): 84 s on 4 vCPUs (Intel Xeon).", "r²SCAN single point (10 atoms, 384 k-points): 50 s on 4 vCPUs (AMD EPYC).", "Together these used 15 vCPU-minutes."]}}